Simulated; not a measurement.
{"formula": "Zr4PdZn3", "space_group": "P4/mmm", "property": "optical response and colour of a metal", "method": {"name": "r²SCAN", "program": "dft", "known_error": "In our tests on 21 metals, its reflectance near 633 nm missed the measured one by 4 percentage points in the median, but by 19 to 28 in copper, TiN and AuAl₂, and in an earlier test by 38 in VN."}, "notes": ["The spectrum is that of independent particles, without local fields or spin–orbit coupling. The free electrons' damping isn't calculated, but taken as 0.1 eV. The transitions between bands are smeared by 0.1 eV, and their lifetimes, which would smooth peaks and dips, are left out.", "A reflectance is a flat surface's at normal incidence, and the colour is that of its mirror reflection in daylight. They and ε are means over polarisations. The film is free-standing and has that mean ε, and the sunlight is AM1.5G. The sphere is far smaller than the wavelength, and a value for a range is a mean over photon energy.", "These are the figures of the magnetic order that is given, and can change much with that order. The plasma energy and colour can be far off if the moments are false.", "The lowest plasmon is taken as the first energy at which ε₁ rises through zero with an ε₂ under 2, or under 5 if that zero is sharp. The strongest peak of energy loss can lie far higher. Over 8 eV ε₁ often grazes zero, so the plasmon can be many eV wide, and another zero could have counted. Its energy hasn't been tested against measurement."], "caution": "The crystal's structure or ground state is in some doubt; see the notes after the results.", "values": {"unscreened_plasma_energy_of_free_electrons_eV": 2.84, "least_unscreened_plasma_energy_over_polarisations_eV": 2.04, "polarisation_of_plasmon_and_onset": "across c", "lowest_plasmon_eV": 14.99, "interband_onset_eV": null, "reflectance_percent": {"450 nm": 49, "550 nm": 57, "633 nm": 55, "650 nm": 55}, "permittivity_at_633_nm": {"ε1": 0.75, "ε2": 22}, "interband_ε2": {"0.5 eV": 45, "0.75 eV": 41, "1 eV": 49, "1.25 eV": 35, "1.5 eV": 25, "2 eV": 22, "3 eV": 12, "5 eV": 7.6}, "colour_CIELAB": {"L*": 80, "a*": -2, "b*": 6, "C*": 6}, "sunlight_absorbed_by_an_opaque_piece_percent": 42, "daylight_through_a_10_nm_film_percent": 22, "width_of_hyperbolic_range_eV": 0.0, "absorption_of_a_small_sphere_in_water_um2_per_um3": {"400 to 700 nm": 17, "700 to 1350 nm": 4.8}, "mean_interband_ε2_from_800_to_2500_nm": 39}, "structure": {"cell": {"a": 3.326, "c": 13.293}, "sites": [["Zr", "2g", 0, 0, 0.1259], ["Zr", "2g", 0, 0, 0.3755], ["Pd", "1c", 0.5, 0.5, 0], ["Zn", "1d", 0.5, 0.5, 0.5], ["Zn", "2h", 0.5, 0.5, 0.2515]], "relaxed_in": "r²SCAN", "starting_structure": "a calculated one from the Alexandria database"}, "ground_state": {"method": "r²SCAN", "program": "dft", "energy_above_hull_meV_per_atom": 34, "magnetic_order": "ferromagnetic", "kind_of_order_is_decided_in_this_method": false}, "notes_on_the_results": {"notes": ["The free electrons' plasma energy is 2.84 eV (3.2 across c and 2.0 along c). The plasmon is given for light polarised across c, where the crystal conducts best. That polarisation's ε₁ first rises through zero at 0.59 eV, but with an ε₂ of 42 that is too damped to count as a plasmon. The lowest zero that is sharp, or has little loss, is the plasmon at 14.99 eV.", "Up to 8 eV, the mean ε₂ of the transitions between bands has a local peak of 53 at 0.9 eV. For light polarised across c, the ε₂ of the transitions between bands is already over 1 at 0.3 eV, the lowest energy that is looked at, so no onset is given. A clear window, in which it stays under 1 just above the plasmon, is looked for only where the plasmon lies under 5 eV.", "At 633 nm, by axis, ε is 2.7 + 23i across c and −3.1 + 20i along c. Depending on the polarisation, it reflects 54% across c and 57% along c, a contrast of 2 points by the unrounded values.", "The absorption of a small sphere of it in water has no strong, clear peak between 0.5 and 5 eV, but rises to 63 μm² per μm³ by 5 eV. The sphere's plasmon needs ε₁ near −3.5 and a small ε₂.", "From 1.52 eV to 2.08 eV, ε₁ is negative for one polarisation and positive for another, and that is the widest of several such stretches. But to count as hyperbolic it has to be larger in size than ε₂ in both, and no such range is 0.05 eV wide. Within that stretch it comes nearest at 1.88 eV, where ε is 2.9 + 23i across c and −3.5 + 21i along c.", "The remaining notes are on the crystal's structure and ground state.", "The magnetic order is undecided, since the lowest states are too close to rank with confidence. DFT often gives a metal weak moments that the real one lacks, so this one's may not be real."]}, "run_times": {"this_property": ["r²SCAN single point with independent-particle optics (8 atoms, 676 k-points, 338-point k-mesh for the optics, 122 bands, k·p interpolation between the k-points, spin-polarised): 3.0 min on 4 vCPUs (AMD EPYC)."]}}